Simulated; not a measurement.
{"formula": "KAgHfTe2Se", "space_group": "P2_1/m", "property": "point defect", "of": {"defect": "K vacancy"}, "method": {"name": "r²SCAN+rVV10 supercell at one k-point, searched from several starting structures in PBEsol, corrected for its size, and set against HSE06's band edges", "program": "VASP 6.6.1, with our DFT code for the band edges and the permittivity, and pydefect 0.10.1 for the correction"}, "notes": ["Charges from +1 to −1 were calculated, in a supercell of 48 atoms whose images lie 10.9 Å apart. There, at one mean-value k-point, away from Γ, VASP relaxed five defect structures with PBEsol, and then, with r²SCAN+rVV10, the best at each charge that the defect held. A relaxation stops, often at its first step in the second functional, once it is predicted to gain under 4 meV more in the first or 8 meV in the second, and that gain is counted. One that runs out of steps may have up to 50 meV left. The size correction (after Kumagai and Oba) uses a static permittivity of 9 to 25 by axis, from our DFT code's perturbation theory with r²SCAN. That functional gives this crystal a direct gap of only 0.35 eV, so the permittivity is a rough one, from a coarse k-mesh that avoids the points of high symmetry.", "The remaining notes are on the crystal's structure and ground state.", "r²SCAN+rVV10 puts Cu's and Ag's filled d levels too high, so such a compound's gap is typically 0.6 to 1.1 eV too narrow, and can close."], "caution": "Some of these results are doubtful; see the notes after them.", "structure": {"cell": {"a": 8.557, "b": 4.096, "c": 10.297, "beta": 109.94}, "sites": [["K", "2e", 0.2404, 0.25, 0.2254], ["Ag", "2e", 0.4261, 0.25, 0.8989], ["Hf", "2e", 0.8219, 0.25, 0.3454], ["Te", "2e", 0.4067, 0.25, 0.6268], ["Te", "2e", 0.7803, 0.25, 0.0597], ["Se", "2e", 0.9594, 0.25, 0.627]], "relaxed_in": "r²SCAN+rVV10", "starting_structure": "a calculated one from the Open Quantum Materials Database"}, "values": {"host_band_gap_eV": 0.62, "stable_charges": [0, -1], "transition_levels": [{"charges": "0/-1", "above_valence_band_eV": 0.03, "below_conduction_band_eV": 0.59, "kind": "shallow acceptor"}], "formation_energy_with_fermi_level_at_valence_band_top_eV": {"0": 0.26, "-1": 0.29}, "formation_energy_with_fermi_level_in_mid_gap_eV": -0.02, "growth_for_these_energies": {"favours_the_defect": "most", "chemical_potentials_from_elements_at_0_K_eV": {"K": -2.35}, "in_equilibrium_with": ["solid HfSe₂ from the Materials Project", "solid Ag₂Te from the Materials Project", "solid HfTe₅ from the Materials Project", "solid HfTe₂ from the Materials Project"]}, "opposite_growth": {"chemical_potentials_from_elements_at_0_K_eV": {"K": -1.57}, "in_equilibrium_with": ["elemental Ag", "solid K₂HfTe₃ from OQMD", "solid K₂HfTeSe₂ (structure by analogy)"], "adds_to_formation_energy_eV": 0.78}}, "ground_state": {"method": "r²SCAN+rVV10", "program": "our DFT code", "energy_above_hull_meV_per_atom": 0, "magnetic_order": "none"}, "notes_on_the_results": {"notes": ["Aligned by the mean electrostatic potential, HSE06's valence-band top lies 0.20 eV below r²SCAN+rVV10's, and its conduction-band bottom 0.16 eV above r²SCAN+rVV10's, whose gap is 0.27 eV with the supercell's settings. These values leave out spin–orbit coupling, which narrows the ground state's gap by 0.04 eV. Unless it is said below, a deep level stays put while those edges move, so its depth changes by that edge's shift.", "The level (0/−1) is shallow: no deeper state of its hole was found by a search that began in PBEsol, and a hydrogen-like model with a calculated band mass of 0.44 free-electron masses binds it by roughly 0.028 eV.", "At a charge of −1, its 2 nearest Se (at first 3.35 Å away) move by under 0.05 Å on average, its 6 nearest Te (at first 3.53 to 3.89 Å away) move by under 0.05 Å on average, and its 2 nearest Ag (at first 4.06 Å away) move by under 0.05 Å on average.", "With the Fermi level at the valence-band top, the formation energy is 1.20 eV at a charge of +1. By these runs that charge is never stable, and in a larger cell the defect may not keep it.", "With the Fermi level less than 0.33 eV below the conduction-band bottom its energy is below zero, so it would form until it had pushed the Fermi level back."], "on_the_method": {"known_error": "This sort of defect wasn't checked systematically, but donors' levels deeper than 0.1 eV were 0.4 eV from measured ones on average, and anion vacancies' 0.6 eV; formation energies were 0.5 eV off for Schottky and Frenkel pairs, nearly all in halides, and a like calculation of neutral oxygen vacancies was 0.8 eV off."}}, "run_times": {"this_property": ["Our DFT code, r²SCAN single point, 2 runs (12 atoms): 18 s (32 k-points) and 43 s (120 k-points) on 4 vCPUs (Intel Xeon).", "Our DFT code, r²SCAN single point with band energies, 2 runs (12 atoms, 72 k-points): 15 s (bands at 120 k-points) and 21 s (bands at 37 k-points) on 16 vCPUs.", "Our DFT code, r²SCAN single point with band energies (12 atoms, 70 k-points, bands at 4 k-points): 27 s on 4 vCPUs (Intel Xeon).", "Our DFT code, HSE06 single point with band energies, 2 runs (12 atoms, 48 k-points): 6.0 min (bands at 3 k-points) and 6.5 min (bands at 5 k-points) on 16 vCPUs (Intel Xeon).", "Our DFT code, HSE06 single point (12 atoms, 48 k-points): 2.9 min on 16 vCPUs (Intel Xeon).", "Our DFT code, r²SCAN DFPT permittivity and Born charges with their ground state (12 atoms, 30 k-points): 5.8 min on 16 vCPUs (Intel Xeon).", "Our DFT code, r²SCAN DFPT Γ-point phonons with their ground state (12 atoms, 30 k-points): 23 min on 16 vCPUs (Intel Xeon).", "pydefect, finite-size charge corrections, 5 runs: 2 to 3 s each on 4 vCPUs, summing to 13 s.", "Its runs, timed or not, include those on the perfect crystal, and any on an element, but not those behind its hull of competing phases."]}}